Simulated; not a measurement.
{"formula": "Li3TiF6", "space_group": "C2/c", "property": "orbital make-up of the electronic states", "method": {"name": "r²SCAN+U (U = 1.4 eV on Ti), with Löwdin's projections of the states", "program": "our DFT code", "known_error": "In our tests on eleven compounds of Cr to Ni, VASP's U, which acts on other orbitals than our DFT code's, gave the d states 1 to 9 points more of the valence edge, in one made the lowest empty state another band's, and moved the d states' centre up by up to 0.4 eV and the anion's p down by up to 0.6 in the five where those were compared, while another choice of orbitals often changes a share by 10 to 60% of itself."}, "notes": ["Our DFT code projects the states on free atoms' orbitals, made orthogonal by Löwdin's method, and our own script averages over energy, so counts and shares are approximate.", "A shell's centre is the mean energy of the middle 80% of its filled states, over all its element's atoms, and its marks are the means around their 10% and 90% points. Its count includes its share of the bonds, so a formally empty shell has one too.", "What a shell has below the lowest energy that is counted, as in the 2s bands of N, O and F, is left out, so its count can be short.", "Energies are from the valence-band top, and states are counted down to −12 eV. A shell may have gaps between its marks, so its centre is a mean and needn't be a level. Weight in a distant band can pull a mark far out, and the centre too.", "The U lowers the filled states of the shell that it acts on and raises the empty ones, so these figures depend on its size.", "The shares of the highest filled and the lowest empty state are means over any states that are degenerate with them. Those within 0.3 eV can differ, since a flatter band nearby can outweigh that state.", "The rest of the states lies in shells that aren't named, such as most elements' outer s, or in no orbital, as between the atoms. Most metals' empty p shells aren't projected on, so their neighbours' counts and shares take in part of that weight.", "The remaining notes are on the crystal's structure and ground state.", "In our tests on five chlorides and bromides, the gap in r²SCAN with a U was up to 1.5 eV too narrow. We have tested no fluoride, whose gap may be several eV too narrow.", "r²SCAN+U can choose the wrong magnetic order, or give one to a crystal that really has none.", "A U can give moments to a compound with one d electron that really has none, as it does the metal SrVO₃, and VO₂, whose ions really pair."], "caution": "The crystal's structure or ground state is in some doubt; see the notes after the results.", "values": {"filled_shells": {"Ti 3d": {"electrons_per_atom": 1.9, "centre_eV": -3.62, "lower_mark_eV": -7.0, "upper_mark_eV": 0.0}, "F 2p": {"electrons_per_atom": 5.7, "centre_eV": -5.68, "lower_mark_eV": -6.9, "upper_mark_eV": -4.7}}, "shares_within_0.3_eV_of_the_valence_band_top_percent": {"Ti 3d": 85, "F 2p": 13, "the rest": 2}, "shares_within_0.3_eV_of_the_conduction_band_bottom_percent": {"Ti 3d": 89, "F 2p": 9, "the rest": 2}, "shares_of_the_highest_filled_state_percent": {"Ti 3d": 85, "F 2p": 14, "the rest": 1}, "shares_of_the_lowest_empty_state_percent": {"Ti 3d": 89, "F 2p": 9, "the rest": 2}, "other_spins_edge_below_the_valence_band_top_eV": 4.4, "other_spins_edge_above_the_conduction_band_bottom_eV": 0.68, "top_and_bottom_have_opposite_spins": false}, "structure": {"cell": {"a": 14.284, "b": 8.779, "c": 10.047, "beta": 97.86}, "sites": [["Li", "4e", 0, 0.1929, 0.25], ["Li", "8f", 0.0154, 0.3477, 0.5159], ["Li", "8f", 0.1414, 0.1555, 0.7815], ["Li", "8f", 0.1701, 0.3031, 0.0454], ["Li", "8f", 0.203, 0.1432, 0.428], ["Ti", "4a", 0, 0, 0], ["Ti", "8f", 0.1596, 0.4978, 0.2882], ["F", "8f", 0.0748, 0.1694, 0.4289], ["F", "8f", 0.075, 0.0005, 0.1729], ["F", "8f", 0.0772, 0.1713, 0.9385], ["F", "8f", 0.0801, 0.4897, 0.9366], ["F", "8f", 0.0857, 0.3346, 0.181], ["F", "8f", 0.0959, 0.3403, 0.6846], ["F", "8f", 0.2316, 0.3299, 0.8839], ["F", "8f", 0.2393, 0.3446, 0.3901], ["F", "8f", 0.2497, 0.0249, 0.8501]], "relaxed_in": "r²SCAN+U (U = 1.4 eV on Ti)", "starting_structure": "a calculated one from the Materials Project"}, "ground_state": {"method": "r²SCAN+U", "program": "our DFT code", "energy_above_hull_meV_per_atom": 2, "magnetic_order": "ferromagnetic", "kind_of_order_is_decided_in_this_method": false}, "notes_on_the_results": {"notes": ["The remaining notes are on the crystal's structure and ground state.", "The magnetic order is undecided, since the lowest states are too close to rank with confidence.", "The electrons with a U may settle in several states, and this is the lowest that a search found in this cell."]}, "run_times": {"this_property": ["Our DFT code, r²SCAN+U single point with density of states (60 atoms, 48 k-points, 384-point k-mesh for the density of states, spin-polarised): 7.6 min on 16 vCPUs (AMD EPYC)."]}}